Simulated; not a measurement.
{"formula": "GaN", "space_group": "P6_3mc", "property": "point defect", "of": {"defect": "Si on Ga's site"}, "method": {"name": "HSE06 supercell at one k-point, with the atoms relaxed from where r²SCAN left them after a search in PBEsol, and corrected for its size, with r²SCAN's changes of energy in a larger supercell of 140 atoms", "program": "VASP 6.6.1, with our DFT code for the band gap and the permittivities, and pydefect 0.10.1 for the correction", "known_error": "Twenty donors' levels were 0.13 eV from measured ones on average, but the eight deeper than 0.1 eV were 0.3 off and the worst 1.2; those tests had no larger supercell and no relaxation in the hybrid."}, "notes": ["Charges from +1 to −1 were calculated, in a supercell of 72 atoms whose images lie 9.5 Å apart. There, at one mean-value k-point, away from Γ, VASP relaxed eight defect structures with PBEsol, and then, with r²SCAN, the best at each charge that the defect held. A relaxation stops, often at its first step in the second functional, once it is predicted to gain under 4 meV more in the first or 8 meV in the second, and that gain is counted. One that runs out of steps may have up to 50 meV left. The size correction (after Kumagai and Oba) uses a static permittivity of 9.6 to 10.6 by axis.", "A DX centre isn't ruled out, since the search has missed that deep state of charge −1 in other such donors. Only the nearest neighbours are listed, so longer bonds may be left out.", "The remaining notes are on the crystal's structure and ground state.", "The gap in r²SCAN is typically 20 to 30% too narrow, by our tests."], "caution": "Some of these results are doubtful; see the notes after them.", "values": {"host_band_gap_eV": 3.2, "stable_charges": [1, 0], "further_charges_may_be_stable": true, "transition_levels": [{"charges": "+1/0", "above_valence_band_eV": 3.17, "below_conduction_band_eV": 0.03, "kind": "shallow donor"}]}, "measured": ["Measured on GaN (wurtzite, P63mc): defect level below the conduction band 30.4 meV, or 0.0304 eV (for Si, donor, Ga site, corrected for nonlinear low-field behaviour, magneto-optical infrared absorption).", "Measured on GaN (2H, P63mc): defect level below the conduction band 20 meV (for Si, 300 K, donor, shallowest reported).", "Measured on GaN (P63mc): defect level below the conduction band 30.18 meV (for Si, donor, Ga site, freestanding GaN substrate, magneto-optics and two-electron photoluminescence).", "Measured on GaN (P63mc): defect level below the conduction band 28.8 meV (for Si, donor, tentative impurity identification, optical measurements).", "Measured on GaN (wurtzite, P63mc): defect level below the conduction band 29.5 meV (for Si, 4.2 K, neutral donor binding energy, two-electron satellite magneto-luminescence)."], "structure": {"cell": {"a": 3.183, "c": 5.183}, "sites": [["Ga", "2b", "1/3", "2/3", 0], ["N", "2b", "1/3", "2/3", 0.3768]], "relaxed_in": "r²SCAN", "starting_structure": "a calculated one from the Materials Project"}, "ground_state": {"method": "r²SCAN", "program": "our DFT code", "energy_above_hull_meV_per_atom": 0, "magnetic_order": "none"}, "notes_on_the_results": {"notes": ["VASP then relaxed the perfect cell and two of the defect's structures in HSE06, on the same lattice. The perfect cell's atoms hardly moved. The valence-band top is the perfect cell's highest level, moved by r²SCAN's step from its k-point to the true top, and the gap of 3.2 eV is HSE06's by our DFT code.", "With r²SCAN, VASP also relaxed the states that are stable or nearly so in a larger supercell, of 140 atoms whose images lie 12.2 Å apart, and corrected them likewise. That changed their energies by −0.06 eV at +1. HSE06 wasn't run in that cell, and its energies at those charges are given the same changes.", "As the Fermi level rises through the gap, the defect's charge goes from +1 to 0. (+1/0) is shallow: no deeper state of its electron was found, and a hydrogen-like model with a calculated band mass of 0.19 free-electron masses binds it by roughly 0.027 eV. No negative state was found to be stable in the gap.", "Counting from the valence-band top, the study from r²SCAN's energies, in the same gap, has (+1/0) shallow, about 0.027 eV from the conduction-band bottom by a hydrogen-like model.", "At a charge of +1, it has 4 N at 1.79 Å, where Ga had 4 N at 1.95 Å.", "In HSE06 some of the charge is in a band at a charge of 0, so that state is left out.", "The defect's own relaxation in HSE06 gained 0.01 eV at +1.", "These further numbers aren't settled. A state at a charge of 0 isn't counted, since some of the charge is in a band. If it is counted, then by HSE06's own states, at +1 and 0, (+1/0) lies 0.76 eV inside the conduction band. The energy of so spread an electron depends on the cell. At its one k-point, the perfect crystal's lowest empty level lies 1.11 eV above the conduction-band bottom, and the electron gains up to 0.16 eV by exchange with itself.", "A shallow level's depth isn't the hybrid's own, since the model takes its mass and permittivity from the study in r²SCAN. HSE06 often makes so wide a gap too narrow, by a few tenths of an eV or, in the widest, by over 2 eV, so levels may lie further from one edge or both than is given, and one just inside the true gap may be missed."]}, "run_times": {"this_property": ["Our DFT code, r²SCAN single point (4 atoms, 245 k-points): 5 s on 4 vCPUs (AMD EPYC).", "Our DFT code, HSE06 single point (4 atoms, 245 k-points): 9 s on 16 vCPUs (AMD EPYC).", "Our DFT code, r²SCAN single point with band energies (4 atoms, 486 k-points, bands at 4 k-points): 3 s on 4 vCPUs (AMD EPYC).", "Our DFT code, r²SCAN DFPT Γ-point phonons, permittivity and Born charges with their ground state (4 atoms, 486 k-points, 486-point k-mesh for the density and further k-points of its own for the field's response): 17 s on 4 vCPUs (AMD EPYC).", "pydefect, finite-size charge corrections, 9 runs: 2 s each on 4 vCPUs, summing to 18 s.", "Its runs, timed or not, include those on the perfect crystal, and the semilocal search for the defect's structures."]}}